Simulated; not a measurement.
{"formula": "PmAsO4", "space_group": "I4_1/amd", "property": "electric field gradients and quadrupole couplings", "method": {"name": "r²SCAN", "program": "our DFT code", "known_error": "In our tests on 74 crystals, 83 quadrupole couplings of various elements lay typically 10% from the measured ones, and within 25% four times in five, though small ones can be far off."}, "notes": ["The gradients are for atoms at rest. Vzz is the tensor's principal value of largest size. A coupling is the size of eQVzz/h, for the isotope's tabulated quadrupole moment Q (Stone, IAEA, INDC(NDS)-0833, 2021).", "Any hyperfine field from the 4f moments of Pm is left out.", "The remaining notes are on the crystal's structure and ground state.", "Pm is calculated as trivalent, with its 4f electrons held in the core, so their moment and levels are left out. Its PAW file is pslibrary's, regenerated with an added f projector that was set by agreement with VASP.", "The gap in r²SCAN is usually too narrow, but the 4f levels that are left out, above all Pr's and Tb's, can really lie inside a wide gap, and make the real one narrower still."], "structure": {"origin_choice": 2, "cell": {"a": 7.247, "c": 6.421}, "sites": [["Pm", "4a", 0, 0.75, 0.125], ["As", "4b", 0, 0.25, 0.375], ["O", "16h", 0, 0.0713, 0.2061]], "relaxed_in": "r²SCAN", "starting_structure": "a guess, made by putting other elements into another crystal's structure, and relaxing or resizing it with learned potentials"}, "values": {"sites": {"Pm": {"Vzz_1e21_V_per_m2": null}, "As": {"Vzz_1e21_V_per_m2": -3.57, "asymmetry": 0.0, "Vzz_axis": "along c", "isotope": "75As", "quadrupole_coupling_size_MHz": 26.9, "highest_NQR_line_MHz": 13.4}, "O": {"Vzz_1e21_V_per_m2": 12.7, "asymmetry": 0.07, "isotope": "17O", "quadrupole_coupling_size_MHz": 7.87, "highest_NQR_line_MHz": 2.36}}}, "ground_state": {"method": "r²SCAN", "program": "our DFT code", "energy_above_hull_meV_per_atom": 0, "magnetic_order_without_4f_moments": "none"}, "notes_on_the_results": {"notes": ["In 10²¹ V/m², Vzz comes out as −3.33 (asymmetry 0.00) at Pm. That isn't given as a value, since the 4f electrons are frozen as a round shell, which leaves out their own gradient.", "By Löwdin's projections, As's p orbital along the axis of Vzz holds 0.66 electrons, and the two across it 0.67 each on average. These counts move charge from anions to cations, so they compare only between sites with like neighbours, and to about 0.03 electron. In our tests an imbalance of under 0.2 electron followed the gradient poorly."]}, "run_times": {"this_property": ["Our DFT code, r²SCAN single point with electric field gradients (12 atoms, 6×6×6 k-mesh): 14 s on 4 vCPUs (Intel Xeon).", "Our DFT code, r²SCAN single point (12 atoms, 6×6×6 k-mesh): 12 s on 4 vCPUs (Intel Xeon).", "Together these used 1.7 vCPU-minutes."]}}